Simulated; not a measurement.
{"formula": "La6In2Sb", "space_group": "P-62m", "property": "relaxed structure and formation energy", "method": {"name": "r²SCAN", "program": "dft", "known_error": "On alloys and other crystals with few anions or none in our tests, it missed measured formation enthalpies by 0.05 eV per atom and volumes by 1.5% on average. Its competing phases and elements may have used any of our builds. Put on one zero, their energies agreed within 0.13 meV per atom in nine of ten, but about one magnetic run in fifty ended in another state."}, "notes": ["A learned potential took the relaxation's first steps, and DFT finished it. No distortion of lower symmetry was looked for, except any that an order of spins or orbitals brings, so the crystal may be unstable against one.", "The values with spin–orbit coupling rest on a further run, with no atom moved and the spins started along c. All the others leave it out.", "The hull is built from a list of measured and predicted phases of these elements, in the same method. Most of those were relaxed by a learned potential and then loosely by DFT, which in a few left the potential's cell as it was.", "The states at the Fermi level are averaged over about 0.1 eV.", "A label such as La1 counts that element's sites, in the structure's order.", "Our list of phases has no other structure of this formula, so none was compared.", "r²SCAN can give a metal moments that are too large, or that the real one lacks, and can choose the wrong order."], "structure": {"cell": {"a": 8.863, "c": 4.616}, "sites": [["La", "3f", 0.2662, 0, 0], ["La", "3g", 0.6022, 0, 0.5], ["In", "2c", "1/3", "2/3", 0], ["Sb", "1b", 0, 0, 0.5]], "relaxed_in": "r²SCAN", "before_relaxation": {"source": "a calculated one from the Alexandria database", "space_group": "P-62m", "cell": {"a": 8.897, "c": 4.411}, "sites": [["La", "3f", 0.2737, 0, 0], ["La", "3g", 0.6022, 0, 0.5], ["In", "2c", "1/3", "2/3", 0], ["Sb", "1b", 0, 0, 0.5]]}}, "values": {"formation_energy_eV_per_atom": -0.661, "energy_above_hull_meV_per_atom": 30, "cohesive_energy_eV_per_atom": 4.1, "band_gap_eV": 0.0, "states_at_fermi_level_per_eV_per_atom": 0.82, "unenhanced_sommerfeld_coefficient_mJ_per_K2_per_mol_of_atoms": 1.93, "density_g_per_cm3": 6.27, "volume_Å3_per_atom": 34.89, "magnetic_order": "ferromagnetic", "kind_of_order_is_decided_in_this_method": true, "net_moment_μB_per_formula_unit": 5.04, "formation_energy_with_spin_orbit_eV_per_atom": -0.665, "band_gap_with_spin_orbit_eV": 0.0, "states_at_fermi_level_with_spin_orbit_per_eV_per_atom": 0.84, "dimensions_of_bonding": 3, "is_polar": false, "nearest_neighbours_Å": {"La–In": 3.29, "La–Sb": 3.3}, "neighbours": {"La1": "2 In at 3.29 Å, 2 Sb at 3.30 Å and 6 La (2 at 3.77 and 4 at 3.87 Å)", "La2": "1 Sb at 3.53 Å, 4 In at 3.56 Å and 6 La (2 at 3.77 and 4 at 3.87 Å)", "In": "9 La (3 at 3.29 and 6 at 3.56 Å)", "Sb": "9 La (6 at 3.30 and 3 at 3.53 Å) [tricapped trigonal prism]"}, "lowest_mixture_of_other_formulas": [{"formula": "La5In3", "space_group": "I4/mcm", "share_of_atoms": 0.444, "formation_energy_eV_per_atom": -0.547, "structure_is_by_analogy": true}, {"formula": "La2Sb", "space_group": "I4/mmm", "share_of_atoms": 0.333, "formation_energy_eV_per_atom": -1.083, "structure_is_from": "the Materials Project"}, {"formula": "La3In", "space_group": "P6_3/mmc", "share_of_atoms": 0.222, "formation_energy_eV_per_atom": -0.392, "structure_is_by_analogy": true}], "energy_above_that_mixture_meV_per_atom": 30}, "notes_on_the_results": {"notes": ["The formation energy is relative to double hcp La, tetragonal In and rhombohedral Sb.", "The La₃In in the mixture lies 6 meV per atom below a measured form, which is in space group Pm-3m (COD 1538828)."]}, "run_times": {"relaxation_and_ground_state": ["The learned potential PET-MAD, first guess at the structure, which DFT may not use (9 atoms): 9 s on 4 vCPUs (AMD EPYC).", "r²SCAN single point, 6 runs (9 atoms): from 20 s (225 k-points, light settings) to 67 s (225 k-points, spin-polarised, light settings) on 4 vCPUs (AMD EPYC), summing to 4.9 min.", "r²SCAN single point, 10 runs (spin-polarised): from 31 s (9 atoms, 225 k-points, light settings) to 1.7 min (18 atoms, 5×5×5 k-mesh, light settings) on 16 vCPUs (AMD EPYC), summing to 11 min.", "r²SCAN relaxation, 2 runs (spin-polarised): 35 s (9 atoms, 200 k-points, 6 steps) and 85 s (18 atoms, 72 k-points, 4 steps) on 16 vCPUs (AMD EPYC).", "r²SCAN single point with band energies (9 atoms, 396 k-points, bands at 88 k-points, spin-polarised): 58 s on 16 vCPUs (AMD EPYC).", "r²SCAN single point with density of states (9 atoms, 112 k-points, 896-point k-mesh for the density of states, spin-polarised): 27 s on 16 vCPUs (AMD EPYC).", "r²SCAN+SOC single point with density of states (9 atoms, 112 k-points, 896-point k-mesh for the density of states): 87 s on 16 vCPUs (AMD EPYC).", "Together these used 4.7 vCPU-hours."]}}